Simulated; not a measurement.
{"formula": "Hf(CN2)2", "space_group": "Pbcn", "property": "Seebeck coefficient against doping and temperature", "of": {"carriers": "electrons"}, "method": {"name": "Boltzmann equation at a constant relaxation time, on HSE06's bands with spin–orbit coupling, as our own script fitted them to its levels and r²SCAN's", "program": "The DFT code and BoltzTraP2 26.3.1", "known_error": "In our only tests with gaps over 1 eV in r²SCAN, on three oxides and TiCoSb, whose gaps reach 2.2 eV, it fell short of all 14 measured coefficients, typically by a third. Our checks add no k-points between the lines that a note describes, so a value can occasionally be off by several times what they show, above all where many bands cross near an edge, as in a supercell."}, "notes": ["Each mass is that of one parabolic band with as many electrons and the same conductivity or Seebeck coefficient.", "The values without an axis are for grains of all orientations side by side.", "While one sign of carrier conducts, the coefficient depends on how the relaxation time changes with energy, and not on its length. The second set of values has scattering in proportion to the density of states, which in doped crystals missed measurements by more, nearly always falling short, and sometimes had the wrong sign.", "Doping only moves the Fermi level in the static crystal's bands, which is crude at 10²¹ per cm³. Phonon drag and polarons are left out, and whether the crystal can be so doped or so heated isn't calculated.", "The remaining notes are on the crystal's structure and ground state.", "The gap in r²SCAN is typically 20 to 30% too narrow, by our tests."], "structure": {"cell": {"a": 9.234, "b": 8.236, "c": 5.945}, "sites": [["Hf", "4c", 0, 0.1135, 0.25], ["C", "8d", 0.2353, 0.1449, 0.6118], ["N", "8d", 0.1208, 0.0744, 0.5607], ["N", "8d", 0.1546, 0.2872, 0.1579]], "relaxed_in": "r²SCAN", "starting_structure": "a calculated one from the Open Quantum Materials Database"}, "values": {"net_doping_per_cm3": [1e+18, 1e+19, 1e+20, 1e+21], "seebeck_coefficient_microvolt_per_K": {"300 K": [-510, -314, -144, -75], "600 K": [-646, -449, -263, -130], "900 K": [-729, -531, -338, -170]}, "seebeck_coefficient_with_scattering_by_density_of_states_microvolt_per_K": {"300 K": [-449, -253, -76, -1], "600 K": [-546, -349, -158, -33], "900 K": [-619, -421, -228, -77]}, "seebeck_coefficient_by_axis_microvolt_per_K": {"a": {"300 K": [-510, -315, -146, -79], "600 K": [-652, -455, -270, -136], "900 K": [-736, -538, -345, -176]}, "b": {"300 K": [-509, -314, -140, -51], "600 K": [-625, -427, -239, -97], "900 K": [-698, -500, -306, -139]}, "c": {"300 K": [-510, -314, -141, -93], "600 K": [-649, -452, -268, -142], "900 K": [-736, -538, -345, -178]}}, "conductivity_over_relaxation_time_1e18_per_ohm_m_s": {"300 K": [0.027, 0.27, 2.4, 14], "600 K": [0.019, 0.19, 1.8, 13], "900 K": [0.015, 0.14, 1.4, 12]}, "conductivity_over_relaxation_time_by_axis_1e18_per_ohm_m_s": {"a": {"300 K": [0.05, 0.5, 4.5, 28], "600 K": [0.036, 0.36, 3.4, 26], "900 K": [0.029, 0.29, 2.8, 24]}, "b": {"300 K": [0.019, 0.19, 1.7, 8.0], "600 K": [0.012, 0.12, 1.1, 6.8], "900 K": [0.0083, 0.083, 0.79, 5.7]}, "c": {"300 K": [0.012, 0.12, 1.0, 5.6], "600 K": [0.0083, 0.082, 0.77, 5.8], "900 K": [0.0065, 0.065, 0.63, 5.4]}}, "fermi_level_above_the_conduction_band_bottom_eV": {"300 K": [-0.09, -0.03, 0.05, 0.18], "600 K": [-0.25, -0.13, 0.0, 0.16], "900 K": [-0.45, -0.27, -0.09, 0.12]}, "conductivity_mass_in_electron_masses": {"300 K": [1.0, 1.1, 1.2, 2.0], "600 K": [1.5, 1.5, 1.6, 2.2], "900 K": [1.9, 1.9, 2.0, 2.4]}, "seebeck_mass_in_electron_masses": {"300 K": [1.1, 1.1, 1.2, 2.6], "600 K": [1.6, 1.6, 1.8, 2.5], "900 K": [2.1, 2.1, 2.1, 2.5]}, "highest_power_factor_over_relaxation_time_1e10_W_per_m_K2_s": {"300 K": 7.8, "600 K": 22, "900 K": 34}, "doping_at_that_power_factor_per_cm3": {"300 K": 1e+21, "600 K": 1e+21, "900 K": 1e+21}, "seebeck_coefficient_at_that_power_factor_microvolt_per_K": {"300 K": -75, "600 K": -130, "900 K": -170}, "with_a_coefficient_of_at_least_100_microvolt_per_K": {"highest_power_factor_over_relaxation_time_1e10_W_per_m_K2_s": {"300 K": 5.6}, "doping_at_that_power_factor_per_cm3": {"300 K": 3e+20}, "seebeck_coefficient_at_that_power_factor_microvolt_per_K": {"300 K": -100}}, "gap_of_these_bands_eV": 3.86}, "ground_state": {"method": "r²SCAN", "program": "dft", "energy_above_hull_meV_per_atom": 25, "magnetic_order": "none"}, "notes_on_the_results": {"notes": ["The bands are r²SCAN's, corrected by a fit to HSE06's own levels at 36 k-points. Near the edges the fit misses a point that is left out of it by about 2 meV, on average.", "The bands have a gap of 3.86 eV, against a gap of 3.11 eV in r²SCAN with spin–orbit coupling.", "Within 0.3 eV of their bottom, the conduction bands have minima at Γ (one valley) and at a point near k = (0, 0, 0.4) (2 valleys, 0.13 eV higher). Here k is in the reciprocal axes of the conventional cell. Valleys with a barrier of under 15 meV between them count as one. Where two bands cross, the interpolation can make the crossing look like a valley.", "The sums count the calculated bands' states within 1.2 eV of the band edges, with BoltzTraP2's limit on the Fermi function's argument (fd._FD_XMAX) set to 60. For the second set, our script finds the mean squared velocity at each energy in bins of 0.005 meV, on up to eight randomly shifted k-meshes.", "BoltzTraP2 interpolated the bands from 409 k-points that symmetry leaves distinct, and misses further points near the edges by about 1 meV. The crystal's lattice planes lie up to 9.2 Å apart, so each k-point near a band edge was put on a line of 12 across the zone, at right angles to those planes. As a check, the sums were repeated with lines of half as many, and with a Fourier series that is smoother from one line to the next, each time with other random shifts. That changes the given tables of Seebeck coefficients and conductivities by 3% or less, with a coefficient's size taken as at least 86 μV/K and at most 500.", "The highest power factor is sought among the dopings of 10¹⁷ to 10²¹ per cm³ that give the coefficient the carriers' own sign, and leave the Fermi level within 0.5 eV of the gap. At 300, 600 and 900 K it is still rising at one of those limits. At 300 K its coefficient is under 100 μV/K in size, so the carriers' own conduction of heat would leave a poor thermoelectric."]}, "run_times": {"this_property": ["r²SCAN+SOC single point with band energies, 5 runs (28 atoms, 24 k-points): from 18 s (bands at 6 k-points) to 44 s (bands at 36 k-points) on 16 vCPUs (AMD EPYC), summing to 3.0 min.", "Gaussian-process model of a hybrid's correction to the bands, 3 runs: 1 to 2 s each on 4 vCPUs (AMD EPYC), summing to 5 s.", "HSE06+SOC single point with band energies, 5 runs (28 atoms, 12 k-points, bands at 6 k-points, light settings): 77 to 98 s each on 32 vCPUs (AMD EPYC), summing to 7.3 min.", "r²SCAN+SOC single point with band energies, 5 runs (28 atoms, 24 k-points): from 75 s to 2.6 min (both of those: bands at 61 k-points) on 16 vCPUs (Intel Xeon), summing to 10 min.", "BoltzTraP2, band interpolation and Boltzmann transport, 3 runs (28 atoms, 18 bands): from 17 s to 20 s (both of those: 409 irreducible k-points) on 4 vCPUs (Intel Xeon), summing to 55 s.", "BoltzTraP2, band interpolation and search for valleys (28 atoms, 18 bands, 112 irreducible k-points): 2 s on 4 vCPUs (Intel Xeon).", "Together these used 7.6 vCPU-hours."]}}